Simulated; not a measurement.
{"formula": "CaTi2O4", "space_group": "Pmmn", "property": "relaxed structure and formation energy", "method": {"name": "r²SCAN+U (U = 1.4 eV on Ti)", "program": "dft", "known_error": "On oxides and halides with a U in our tests, it missed measured formation enthalpies by 0.03 eV per atom and volumes by 1% on average. Its competing phases and elements may have used any of our builds. Put on one zero, their energies agreed within 0.13 meV per atom in nine of ten, but about one magnetic run in fifty ended in another state."}, "notes": ["A learned potential took the relaxation's first steps, and DFT finished it. No distortion of lower symmetry was looked for, except any that an order of spins or orbitals brings, so the crystal may be unstable against one.", "The hull is built from a list of measured and predicted phases of these elements, in the same method. Most of those were relaxed by a learned potential and then loosely by DFT, which in a few left the potential's cell as it was.", "The energies of the metals with a U, and of O₂, F₂ and Cl₂, each have a shift that is fitted to measured formation enthalpies.", "A label such as Ca1 counts that element's sites, in the structure's order.", "The formation energy is relative to fcc Ca, Ti's fitted energy and O₂'s fitted energy.", "Its gap is called direct or indirect in the zone of the magnetic cell, which is twice as large as the crystal's primitive cell and folds its bands.", "In our tests on six oxides and oxyhalides of Ti or V with one d electron, the gap in r²SCAN with a U was 0.1 to 0.7 eV too narrow in three, but about 0.8 too wide in the three whose measured gaps are only 0.1 to 0.2 eV.", "r²SCAN+U can choose the wrong magnetic order, or give one to a crystal that really has none.", "A U can give moments to a compound with one d electron that really has none, as it does the metal SrVO₃, and VO₂, whose ions really pair."], "caution": "Some of these results are doubtful; see the notes after them.", "values": {"formation_energy_eV_per_atom": -3.227, "energy_above_hull_meV_per_atom": 55, "band_gap_eV": 1.2, "gap_is_direct": false, "least_direct_gap_eV": 1.3, "density_g_per_cm3": 3.79, "volume_Å3_per_atom": 12.51, "magnetic_order": "antiferromagnetic", "kind_of_order_is_decided_in_this_method": true, "net_moment_μB_per_formula_unit": 0.0, "dimensions_of_bonding": 3, "is_polar": false, "nearest_neighbours_Å": {"Ti–O": 1.94, "Ca–O": 2.32}, "neighbours": {"Ca1 and Ca2": "6 O at 2.32 to 2.41 Å [CaO₆ trigonal prism]", "Ti1 and Ti2": "6 O at 1.94 to 2.14 Å [TiO₆ octahedron, uneven bonds, angles 82 to 100°]", "O1 and O2": "3 Ti at 1.94 to 2.09 Å and 1 Ca at 2.32 to 2.41 Å", "O3": "3 Ti (1 at 2.08, 1 at 2.09 and 1 at 2.14 Å) and 2 Ca at 2.39 and 2.40 Å"}, "shortest_distances_of_other_pairs_Å": {"Ti–Ti": 2.94, "Ca–Ti": 2.95, "Ca–Ca": 3.57}, "lowest_mixture_of_other_formulas": [{"formula": "CaTiO3", "space_group": "Pnma", "share_of_atoms": 0.714, "formation_energy_eV_per_atom": -3.455, "structure_is_from": "the Materials Project"}, {"formula": "Ti2O3", "space_group": "Immm", "share_of_atoms": 0.238, "formation_energy_eV_per_atom": -3.146, "structure_is_from": "OQMD"}, {"formula": "Ti", "share_of_atoms": 0.048}], "energy_above_that_mixture_meV_per_atom": -10}, "measured": ["Measured on CaTi2O4 (Cmcm): volume 10.87 Å³/atom (diffraction)."], "structure": {"origin_choice": 2, "cell": {"a": 6.039, "b": 11.077, "c": 5.236}, "sites": [["Ca", "2a", 0.25, 0.25, 0.1575], ["Ca", "2b", 0.25, 0.75, 0.4801], ["Ti", "4c", 0, 0, 0], ["Ti", "4e", 0.25, 0.0154, 0.5191], ["O", "4e", 0.25, 0.1033, 0.8403], ["O", "4e", 0.25, 0.5848, 0.181], ["O", "8g", 0.0043, 0.6053, 0.6677]], "relaxed_in": "r²SCAN+U (U = 1.4 eV on Ti)", "before_relaxation": {"source": "a calculated one from the Alexandria database", "space_group": "Pmmn", "origin_choice": 2, "cell": {"a": 5.903, "b": 11.396, "c": 5.108}, "sites": [["Ca", "2a", 0.25, 0.25, 0.1613], ["Ca", "2b", 0.25, 0.75, 0.4584], ["Ti", "4c", 0, 0, 0], ["Ti", "4e", 0.25, 0.0102, 0.5253], ["O", "4e", 0.25, 0.1071, 0.8462], ["O", "4e", 0.25, 0.59, 0.1745], ["O", "8g", 0.0036, 0.6061, 0.6613]]}}, "notes_on_the_results": {"notes": ["Through its 6 O, Ca1 shares edges with 2 Ca and 6 Ti, and corners with 6 Ti. Through its 6 O, Ca2 shares faces with 2 Ti, edges with 2 Ca, and corners with 12 Ti. Through its 6 O, Ti1 shares edges with 2 Ca and 6 Ti, and corners with 4 Ca. Through its 6 O, Ti2 shares a face with 1 Ca, edges with 1 Ca and 6 Ti, and corners with 5 Ca.", "The crystal lies 55 meV per atom above another structure of this formula, a measured one (COD 1008153) in space group Cmcm. That structure has a formation energy of −3.281 eV per atom and 11.1 Å³ per atom, and is listed with 14 atoms in its primitive cell. On its own mesh of k-points, that structure's gap is 1.2 eV in r²SCAN+U (a full calculation may find another magnetic order, and a gap that differs by about 1 eV).", "The lowest calculated mixture of competing phases rests on the fitted energy of Ti, with which that metal's compounds are usually off by 0.1 eV for each of its atoms, and seldom by over 0.3. Alloys and other metal-rich compounds of Ti are left out in r²SCAN+U, and one of them might lower the mixture.", "Occupations of the d shells' natural orbitals, out of 1 for each spin, with U = 1.4 eV on Ti: Ti1, majority 0.90, 0.25, 0.21, 0.14, 0.12 and minority 0.23, 0.21, 0.11 × 2, 0.09; Ti2, majority 0.93, 0.25, 0.20, 0.16, 0.14 and minority 0.23, 0.20, 0.12, 0.10, 0.09.", "The electrons with a U may settle in several states, and this is the lowest that a search found in this cell."]}, "run_times": {"relaxation_and_ground_state": ["The learned potential PET-MAD, first guess at the structure, which DFT may not use (28 atoms): 14 s on 4 vCPUs (AMD EPYC).", "r²SCAN+U single point, 3 runs (28 atoms): from 19 s (60 k-points, light settings) to 37 s (24 k-points, spin-polarised) on 4 vCPUs (AMD EPYC), summing to 89 s.", "r²SCAN+U single point, 50 runs (spin-polarised): from 10 s (56 atoms, 12 k-points, light settings) to 2.3 min (28 atoms, 108 k-points) on 16 vCPUs (AMD EPYC), summing to 42 min.", "r²SCAN+U search for the lowest filling of the orbitals, 2 runs (spin-polarised, light settings): 65 s (56 atoms, 4 k-points) and 7.8 min (28 atoms, 8 k-points) on 4 vCPUs (AMD EPYC).", "r²SCAN+U relaxation, 4 runs (spin-polarised): from 41 s (28 atoms, 60 k-points, 8 steps) to 51 s (28 atoms, 60 k-points, 5 steps) on 16 vCPUs (AMD EPYC), summing to 3.0 min.", "r²SCAN+U single point with band energies, 2 runs (56 atoms, 54 k-points, spin-polarised): 68 s (bands at 19 k-points) and 2.2 min (bands at 55 k-points) on 16 vCPUs (AMD EPYC).", "Together these used 14 vCPU-hours."]}}